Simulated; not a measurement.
{"material": "amorphous Ga₅₃In₂₅Al₁₂Zn₁₀ oxide", "family": "amorphous oxide semiconductors", "design": {"base": "Ga", "second": "Zn", "second_percent": 10, "third": "Al", "third_percent": 12, "fourth": "In", "fourth_percent": 25}, "nominal_atomic_percent": {"Al": 4.9, "Ga": 21.63, "In": 10.2, "O": 59.18, "Zn": 4.08}, "method": "One cell of this glass, which learned potentials quenched from the melt and DFT then relaxed. One cell's values scatter about the glass's. Springs kept the hot anions from pairing. So fast a quench leaves more disorder than a real glass has, and the composition may really crystallise or unmix. VASP then calculated the cells in r²SCAN+rVV10 at one k-point, without spin. A cell counts as relaxed if no force is over 0.15 eV/Å. A learned potential proposes how the ions follow a strain or a field, and directions in which it slides are pinned. That can leave one cell's modulus a fifth too high. The moduli are Voigt's averages, an upper bound. Neighbours are counted within 1.32 times the cation's usual distance to its three nearest anions, and their means are over the cations. The mean bond length averages each kind of bond's median. The formation energy is from the elements' crystals and molecules, whose runs had their own cutoff and k-meshes, with no correction. The electrons' responses are plain r²SCAN's. The spectrum is of independent electrons on a finer mesh, with the empty bands raised by HSE06's shift. Tauc's line is fitted where α is 30,000 to 200,000 per cm, and no gap is given where it ends well below the cells' lowest transitions. The index is at 633 nm, from ε∞ in a finite field, with that spectrum's dispersion.", "check_against_measurements": {"summary": "Against measurements on dense films and bulk glasses of oxides and oxynitrides, this method's mean error, and its root-mean-square error in a change, were: density 1% low and 5% (45 cases); Young's modulus 18% low and 21% (29 cases); index 1% high and 3% (34 cases); dielectric constant κ 3% low and 37% (76 cases); Tauc gap 13% low and 23% (31 cases, and 1 with no value). Over amorphous materials of all sorts, they were 1% high and 2% for 50 bond lengths, and 1% high and 13% for 53 coordination numbers. No formation energy or thermal conductivity was compared.", "properties": {"density": {"bar": "met", "least_change_taken_as_resolved": "12%"}, "Young's modulus": {"bar": "missed, with an error in a change of 21% (23% among films), against a bar of 11% and 64% for predicting no change", "least_change_taken_as_resolved": "26%"}, "refractive index": {"bar": "missed, with an error in a change of 4.1% among films, against a bar of 3.5% and 19% for predicting no change", "least_change_taken_as_resolved": "7%"}, "dielectric constant κ": {"bar": "missed, with an error in a change of 37% (45% among films), against a bar of 15% and 90% for predicting no change", "least_change_taken_as_resolved": "57%"}, "mean bond length": {"bar": "missed, with an error in a change of 2.7% among films, against a bar of 2% and 22% for predicting no change", "least_change_taken_as_resolved": "4%"}, "mean coordination number": {"bar": "missed, with an error in a change of 13% (15% among films), against a bar of 10% and 69% for predicting no change", "least_change_taken_as_resolved": "17%"}}}, "atoms_in_the_cell": {"Al": 5, "Ga": 21, "In": 10, "O": 58, "Zn": 4}, "density_g_per_cm3": 5.512, "youngs_modulus_gpa": 121.617, "mean_coordination": 4.8, "mean_bond_length_angstrom": 1.965, "formation_energy_ev_per_atom": -2.081, "bulk_modulus_gpa": 107.907, "shear_modulus_gpa": 46.343, "failures": [], "structure_from_the_learned_potential": {"cubic_cell_side_angstrom": 10.65, "positions_angstrom": {"Al": [[5.272, 2.611, 4.601], [1.064, 0.981, 10.49], [3.875, 3.809, 7.231], [5.656, 5.631, 3.392], [4.511, 6.486, 8.856]], "Ga": [[5.11, 4.295, 0.532], [10.11, 2.571, 8.289], [6.939, 7.365, 5.507], [10.602, 10.268, 5.482], [3.03, 0.16, 4.66], [8.95, 5.802, 4.264], [8.146, 4.5, 1.793], [9.996, 7.222, 1.287], [8.803, 10.109, 0.278], [8.448, 9.221, 3.291], [2.925, 4.578, 4.303], [6.161, 1.931, 7.364], [0.742, 9.803, 2.269], [6.528, 6.956, 0.554], [5.088, 9.476, 7.051], [6.706, 1.246, 2.219], [7.653, 2.45, 10.093], [2.359, 7.912, 6.996], [9.479, 5.253, 9.832], [5.404, 9.529, 1.896], [3.802, 7.961, 4.304]], "In": [[2.931, 6.936, 1.35], [8.426, 10.432, 7.474], [7.18, 4.938, 7.605], [4.265, 1.367, 9.901], [10.496, 7.905, 8.452], [2.177, 3.992, 10.075], [0.413, 4.084, 2.176], [8.695, 2.626, 5.065], [0.625, 4.914, 6.795], [2.926, 1.876, 2.198]], "O": [[4.016, 8.524, 2.527], [8.176, 6.156, 0.705], [2.627, 4.439, 6.12], [8.183, 3.999, 9.166], [6.217, 6.602, 9.396], [5.024, 5.131, 7.55], [3.66, 7.584, 10.168], [1.097, 8.025, 2.015], [10.186, 9.834, 3.708], [8.273, 7.759, 4.311], [1.826, 5.21, 1.06], [6.004, 2.214, 9.181], [8.967, 8.759, 1.561], [4.062, 1.521, 3.96], [1.915, 3.359, 3.42], [1.385, 6.566, 7.75], [10.639, 10.533, 0.691], [3.146, 2.85, 8.545], [8.704, 9.239, 9.292], [8.721, 1.449, 8.82], [2.11, 0.104, 3.0], [7.926, 1.044, 0.771], [7.681, 5.713, 5.764], [10.568, 5.962, 5.185], [5.114, 0.659, 1.381], [4.133, 7.787, 7.536], [7.276, 3.081, 6.517], [1.614, 0.385, 5.817], [1.625, 9.162, 8.218], [4.768, 4.219, 3.998], [9.301, 3.776, 3.471], [6.718, 8.391, 6.983], [10.161, 3.191, 6.56], [4.05, 5.09, 9.92], [7.353, 5.383, 3.199], [6.439, 0.191, 7.049], [2.116, 8.158, 5.174], [10.571, 6.813, 10.276], [6.748, 3.452, 0.954], [9.916, 9.113, 6.767], [9.557, 3.977, 0.712], [0.744, 1.298, 8.804], [2.904, 6.274, 3.541], [6.797, 2.221, 3.785], [6.887, 10.146, 3.024], [6.36, 8.733, 0.595], [10.127, 6.092, 2.709], [9.119, 0.715, 5.682], [2.656, 0.222, 10.634], [4.737, 2.537, 6.314], [5.406, 7.002, 4.493], [1.288, 2.429, 0.805], [0.302, 4.178, 8.944], [4.006, 10.554, 8.25], [8.9, 6.368, 8.289], [4.304, 9.586, 5.301], [5.257, 5.89, 1.625], [3.909, 2.935, 0.719]], "Zn": [[0.983, 7.001, 3.939], [3.063, 9.244, 9.592], [2.099, 0.455, 7.702], [7.55, 7.758, 8.66]]}}, "structure_relaxed_by_dft": {"cubic_cell_side_angstrom": 10.585, "positions_angstrom": {"Al": [[5.421, 2.662, 4.738], [1.006, 0.981, 10.459], [3.756, 3.708, 7.241], [5.62, 5.619, 3.383], [4.45, 6.416, 8.751]], "Ga": [[5.075, 4.271, 0.47], [9.904, 2.587, 8.253], [6.909, 7.343, 5.485], [0.06, 10.218, 5.466], [3.124, 0.284, 4.704], [8.898, 5.8, 4.227], [8.119, 4.44, 1.786], [10.016, 7.209, 1.281], [8.72, 9.99, 0.284], [8.445, 9.199, 3.304], [2.937, 4.551, 4.365], [6.031, 1.88, 7.34], [0.832, 9.783, 2.269], [6.497, 6.878, 0.524], [5.073, 9.408, 7.039], [6.655, 1.248, 2.192], [7.58, 2.401, 10.016], [2.34, 7.941, 6.931], [9.413, 5.228, 9.774], [5.407, 9.442, 1.854], [3.769, 7.959, 4.269]], "In": [[2.946, 6.869, 1.338], [8.357, 10.279, 7.357], [7.09, 4.85, 7.511], [4.257, 1.298, 9.926], [10.464, 7.89, 8.409], [2.109, 3.929, 10.04], [0.422, 4.037, 2.186], [8.628, 2.576, 4.987], [0.541, 4.933, 6.806], [2.967, 1.909, 2.254]], "O": [[3.999, 8.465, 2.473], [8.144, 6.069, 0.626], [2.526, 4.384, 6.158], [8.185, 3.89, 9.0], [6.171, 6.458, 9.3], [4.945, 5.027, 7.47], [3.665, 7.519, 10.084], [1.143, 7.993, 1.991], [10.188, 9.812, 3.683], [8.277, 7.741, 4.334], [1.822, 5.168, 1.084], [5.901, 2.29, 9.128], [8.872, 8.651, 1.573], [4.217, 1.566, 3.942], [1.93, 3.342, 3.455], [1.418, 6.566, 7.708], [10.543, 10.455, 0.726], [3.028, 2.696, 8.529], [8.684, 9.138, 9.221], [8.51, 1.386, 8.657], [2.186, 0.14, 3.044], [7.87, 1.013, 0.743], [7.611, 5.66, 5.716], [10.508, 5.935, 5.154], [5.084, 0.633, 1.326], [4.125, 7.717, 7.446], [6.906, 3.041, 6.163], [1.678, 0.493, 5.841], [1.628, 9.197, 8.156], [4.797, 4.232, 4.098], [9.243, 3.748, 3.409], [6.731, 8.346, 6.991], [9.901, 3.268, 6.539], [3.959, 5.019, 9.797], [7.316, 5.424, 3.132], [6.402, 0.189, 6.913], [2.058, 8.206, 5.113], [10.551, 6.782, 10.201], [6.711, 3.435, 0.909], [9.903, 9.017, 6.684], [9.515, 3.905, 0.669], [0.605, 1.314, 8.797], [2.91, 6.244, 3.57], [6.832, 2.264, 3.686], [6.846, 10.078, 3.003], [6.35, 8.672, 0.509], [10.087, 6.054, 2.681], [9.112, 0.7, 5.639], [2.584, 0.2, 0.006], [4.526, 2.391, 6.337], [5.396, 7.02, 4.446], [1.277, 2.4, 0.869], [0.297, 4.164, 8.881], [4.052, 10.475, 8.278], [8.895, 6.29, 8.197], [4.308, 9.539, 5.289], [5.196, 5.847, 1.603], [3.886, 2.92, 0.728]], "Zn": [[0.986, 6.971, 3.919], [3.018, 9.174, 9.549], [2.139, 0.667, 7.736], [7.536, 7.641, 8.639]]}}, "run_times": ["melt and quench on the learned potential PET-MAD-S 1.6 (with VASP's single points, to correct its pressure), 6 runs (98 atoms): 2,013 to 3,335 s each on 16 vCPUs (Intel Xeon).", "r²SCAN+rVV10 relaxation in VASP, 6 runs (98 atoms): 1,752 to 6,381 s each on 16 vCPUs (AMD EPYC, Intel Xeon).", "r²SCAN response to a field in VASP, 4 runs (98 atoms): 1,890 to 4,122 s each on 16 vCPUs (AMD EPYC, Intel Xeon).", "r²SCAN+rVV10 force constants in VASP, 4 runs (98 atoms): 1,407 to 2,267 s each on 16 vCPUs (AMD EPYC, Intel Xeon).", "r²SCAN+rVV10 elastic constants in VASP, 6 runs (98 atoms): 1,969 to 4,345 s each on 16 vCPUs (AMD EPYC, Intel Xeon).", "HSE06 levels in VASP, 4 runs (98 atoms): 198 to 1,166 s each on 16 vCPUs (AMD EPYC, Intel Xeon).", "r²SCAN optical spectrum in VASP, 4 runs (98 atoms): 1,939 to 3,809 s each on 16 vCPUs (AMD EPYC, Intel Xeon)."]}